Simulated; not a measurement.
{"formula": "Ca2MgSi2O7", "space_group": "P-42_1m", "property": "the thermal expansion, the Grüneisen parameter, and the volume and bulk modulus when warm", "method": {"name": "quasi-harmonic phonons, starting from the crystal as relaxed in r²SCAN", "program": "The DFT code; the learned potential PET-OMAD; the learned potential PET-MAD; the learned potential PET-OMat", "settings": {"functional": "r2SCAN", "axes": true}, "run_in": "r²SCAN", "in_general": "Phonons at a few wavevectors are calculated with the crystal pulled and pushed, after relaxing it in the chosen functional. Grüneisen's relation gives the expansion, at the volume of 0 K. Further anharmonicity and magnetic disorder are left out. For 50 simple crystals at 300 K, PBEsol and r²SCAN were typically 5–10% off measurement, and one time in ten a quarter off (Adachi, 2009; Corruccini and Gniewek, 1961; others). The DFT code gives the forces and stresses. Our own scripts take the compliance and the phonons by finite differences, and sum over the modes. Learned potentials, on structures that they relaxed, usually guide the choice of wavevectors and swelling."}, "values": {"mean_linear_thermal_expansion_at_300_K_by_r²SCAN_in_10⁻⁶/K": null, "mean_linear_thermal_expansion_from_300_to_1000_K_by_r²SCAN_in_10⁻⁶/K": null, "mean_Grüneisen_parameter_at_300_K_by_r²SCAN": null, "thermal_pressure_coefficient_at_300_K_by_r²SCAN_in_MPa/K": null, "Reuss_bulk_modulus_at_300_K_by_r²SCAN_in_GPa": null, "heat_capacity_at_constant_pressure_at_300_K_by_r²SCAN_in_J/(K·mol_of_atoms)": null, "volume_at_300_K_with_vibrations_by_r²SCAN_in_Å³_per_atom": null, "mean_linear_thermal_expansion_at_300_K_in_the_full_quasi-harmonic_approximation_by_r²SCAN_in_10⁻⁶/K": null, "share_of_the_positive_part_of_the_expansion_at_300_K_that_modes_with_a_negative_Grüneisen_parameter_cancel_by_r²SCAN_in_%": null, "thermal_expansion_along_a_at_300_K_by_r²SCAN_in_10⁻⁶/K": null, "thermal_expansion_along_b_at_300_K_by_r²SCAN_in_10⁻⁶/K": null, "thermal_expansion_along_c_at_300_K_by_r²SCAN_in_10⁻⁶/K": null, "lowest_thermal_expansion_in_any_direction_at_300_K_by_r²SCAN_in_10⁻⁶/K": null, "highest_thermal_expansion_in_any_direction_at_300_K_by_r²SCAN_in_10⁻⁶/K": null}, "structure": {"cell": {"a": 7.821, "c": 4.984}, "sites": [["Ca", "4e", 0.1682, 0.6682, 0.4956], ["Mg", "2a", 0, 0, 0], ["Si", "4e", 0.3591, 0.8591, 0.0689], ["O", "2c", 0, 0.5, 0.8143], ["O", "4e", 0.3582, 0.8582, 0.7477], ["O", "8f", 0.0819, 0.1847, 0.7812]], "relaxed_in": "r²SCAN", "starting_structure": "a calculated one from the Materials Project"}, "notes_on_the_results": {"notes": ["Thermal expansion, quasi-harmonic to first order, in the DFT code with r²SCAN. The expansion isn't settled, since at the volume that the crystal has at rest there is an imaginary mode of 26i cm⁻¹ at X, which has 59% of its kinetic energy on O. The energy's lowest curvature along any of the modes is −0.051 eV/Å², which here the atoms' finite shifts or the k-points could feign, so whether the crystal is unstable isn't known."]}, "run_times": {"this_calculation": ["The learned potential PET-OMAD, relaxation, and quasi-harmonic phonons in supercells (24-atom unit cell): 5.6 min on 4 vCPUs (Intel Xeon).", "The learned potential PET-MAD, relaxation, and quasi-harmonic phonons in supercells (24-atom unit cell): 7.4 min on 4 vCPUs (Intel Xeon).", "The learned potential PET-OMat, relaxation, and quasi-harmonic phonons in supercells (24-atom unit cell): 5.6 min on 4 vCPUs (Intel Xeon).", "The learned potential PET-MAD, search for soft phonons and shears in small supercells, with nothing relaxed (24-atom unit cell, 6 irreducible q-points): 71 s on 4 vCPUs (Intel Xeon).", "The learned potential PET-OMat, search for soft phonons and shears in small supercells, with nothing relaxed (24-atom unit cell, 6 irreducible q-points): 54 s on 4 vCPUs (Intel Xeon).", "r²SCAN single point, 34 runs: from 17 s to 36 s (both of those: 24 atoms, 72 k-points) on 4 vCPUs, summing to 14 min.", "r²SCAN single point, 234 runs: from 11 s (24 atoms, 128 k-points) to 42 s (48 atoms, 3×3×3 k-mesh) on 16 vCPUs, summing to 87 min.", "Together these used 26 vCPU-hours."]}}